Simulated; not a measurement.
{"material": "amorphous Zn₆₇In₃₃ oxide", "nominal_atomic_percent": {"In": 15.24, "O": 53.81, "Zn": 30.95}, "how_its_cells_were_made": "The learned potential PET-MAD-S 1.6 cooled 6 melts of about 102 atoms (starting temperature 2700 to 3300 K) at 59 to 73 K/ps, with its pressure corrected to DFT's, to 45% of their starting temperature, and then to 300 K in a few ps. VASP, in r²SCAN+rVV10 without spin, then relaxed each glass's atoms and volume at 0 K. Springs kept the hot anions from pairing. So fast a quench leaves more disorder than a real glass has, and the composition may really crystallise or unmix.", "cell": "Number 3 of 6. One cell's values scatter about the glass's.", "atoms_in_the_cell": {"In": 16, "O": 56, "Zn": 32}, "structure": {"method": "A learned potential's quench, last relaxed in r²SCAN+rVV10 by our DFT code.", "cubic_cell_side_angstrom": 10.945, "positions_angstrom": {"In": [[4.1, 5.06, 5.41], [7.62, 9.81, 7.15], [2.32, 4.45, 2.18], [0.52, 6.88, 0.22], [0.5, 9.87, 1.34], [8.45, 0.6, 1.09], [4.26, 10.81, 7.15], [7.11, 4.77, 5.02], [5.14, 4.15, 10.7], [2.92, 1.15, 1.82], [3.56, 9.44, 3.75], [1.49, 2.46, 6.73], [9.06, 9.87, 4.1], [2.63, 9.69, 9.78], [9.44, 7.33, 6.41], [10.59, 3.6, 0.72]], "O": [[1.93, 0.16, 0.28], [2.71, 6.16, 6.66], [8.78, 4.61, 0.39], [0.14, 1.61, 5.38], [0.22, 7.42, 7.48], [9.49, 2.01, 10.86], [1.7, 7.97, 1.7], [9.48, 7.36, 10.89], [7.9, 0.26, 5.42], [5.91, 10.03, 8.26], [5.67, 1.53, 7.0], [2.79, 9.25, 7.72], [5.72, 4.5, 6.68], [4.69, 9.23, 5.54], [1.97, 8.62, 4.86], [3.73, 0.55, 9.21], [6.98, 7.49, 1.1], [8.06, 5.42, 3.26], [7.65, 9.95, 2.56], [0.43, 4.34, 6.64], [8.6, 8.32, 8.18], [8.28, 5.61, 6.63], [3.7, 3.53, 9.25], [8.29, 3.04, 5.31], [0.44, 5.39, 1.73], [8.82, 3.06, 8.25], [1.67, 3.05, 0.49], [1.74, 10.68, 2.99], [10.65, 6.52, 4.64], [10.18, 3.39, 2.85], [7.96, 8.46, 5.39], [4.45, 2.27, 0.92], [5.65, 6.25, 4.44], [2.65, 5.44, 3.94], [4.64, 8.31, 2.38], [6.31, 10.83, 0.55], [8.8, 0.42, 8.04], [0.74, 5.38, 9.72], [6.38, 2.51, 9.75], [9.58, 10.03, 0.26], [4.25, 8.45, 10.47], [5.9, 4.63, 1.65], [6.62, 5.35, 9.68], [7.38, 2.06, 2.3], [3.38, 5.45, 0.61], [2.76, 0.66, 5.85], [0.93, 1.73, 8.56], [2.31, 2.58, 3.26], [5.44, 3.01, 4.34], [10.53, 9.87, 5.76], [9.89, 0.66, 2.92], [0.81, 8.77, 10.17], [10.2, 8.69, 2.72], [5.53, 7.31, 7.33], [3.28, 3.27, 6.19], [4.42, 0.43, 3.27]], "Zn": [[2.33, 4.51, 10.09], [3.64, 7.83, 6.62], [3.49, 7.34, 1.13], [1.2, 10.73, 4.92], [8.84, 2.17, 3.69], [7.78, 4.04, 1.91], [3.72, 1.97, 4.69], [0.8, 7.76, 3.52], [9.47, 3.99, 6.73], [5.33, 8.32, 8.91], [2.32, 1.8, 9.89], [9.69, 0.72, 6.34], [8.68, 8.49, 1.42], [5.48, 2.84, 2.45], [4.68, 3.12, 7.64], [6.67, 1.8, 5.35], [10.01, 5.34, 3.25], [5.28, 1.0, 10.33], [6.21, 6.45, 2.55], [1.11, 5.8, 7.9], [0.44, 1.93, 3.45], [6.65, 5.79, 7.82], [1.13, 8.85, 6.69], [7.9, 6.33, 10.74], [8.01, 3.65, 9.87], [7.28, 1.73, 8.15], [6.12, 0.1, 2.58], [6.11, 7.89, 5.42], [1.26, 5.6, 5.31], [9.81, 8.83, 9.55], [5.77, 8.99, 0.84], [10.04, 1.62, 9.06]]}}, "density": {"method": "The volume that VASP's r²SCAN+rVV10 gave after the learned potential's quench.", "known_error": "It was 4% from the measured density (root mean square) in 45 oxide glasses and dense films.", "g_per_cm3": 6.11}, "thermal_conductivity": {"method": "Calculated by the harmonic theory of Allen and Feldman, in r²SCAN+rVV10 without spin, by our plane-wave PAW DFT code. That relaxed the cell's atoms again at its volume, to 0.003 eV/Å, and found its force constants by perturbation theory, at 500 eV and Γ. They were interpolated to 4×4×4 wavevectors, with the long-ranged forces of the Born charges. A mode's diffusivity sums its couplings to the others by the heat flux, and we gave that sum's delta function a Gaussian's standard deviation of 0.9 meV, which is four spacings of the lower half of the modes. The modes have Bose–Einstein statistics, and the structure is frozen at every temperature. Anharmonicity, the long free paths of sound waves, any electrons' heat and a film's interfaces are left out.", "known_error": "It usually reads low, and it failed its check on films. For about 55 bulk oxide glasses at room temperature, it gave a median 0.8 of the measured value, and 0.65 to 1.1 for eight in ten. About a quarter of those were measured as diffusivities, which we multiplied by our own heat capacities. For 19 oxide and nitride films the median was 0.8 too, but that range was 0.5 to 1.6, and it predicted the changes between one laboratory's films no better than assuming none. In–Zn and In–Ga–Zn oxides read 0.45 to 0.75, and no oxide of Hf or Zr could be checked. Other temperatures are nearly unchecked, and the cold values can be much lower still, as Si₃N₄'s was at 100 K.", "cautions": ["Some of these results are doubtful; see the notes after them."], "at_300_k_w_per_m_k": 0.769, "along_x_y_and_z_at_300_k_w_per_m_k": [0.852, 0.724, 0.73], "by_temperature_w_per_m_k": {"100 K": 0.456, "150 K": 0.584, "200 K": 0.671, "250 K": 0.729, "300 K": 0.769, "400 K": 0.816, "500 K": 0.841, "600 K": 0.855}, "notes_on_the_results": {"cautions": ["In this cell, the Bragg reflections are near or over our limit for a glass, so there may be some crystalline order."]}}, "dielectric_response": {"method": "Perturbation theory in r²SCAN+rVV10 by our DFT code, on a shifted 2×2×2 mesh, with the ions' part from the harmonic modes at Γ. One soft mode can dominate that part in a cell.", "known_error": "These weren't themselves checked against measurements. In 356 oxide cells both constants were a median 2% above those of a method in VASP, whose static constant erred by about 25% against measured oxides. That one was 1.6 to 1.8 times too high for five of nine films with much La or Zr, and only 0.4 to 0.6 of the four highest measured constants, those of Nb₂O₅, SrTa₂O₆, LaLuO₃ and a bismuth borate.", "electronic_dielectric_constant": 4.45, "static_dielectric_constant": 14.8, "mean_born_charges_e": {"In": 3.16, "O": -2.11, "Zn": 2.11}}, "run_times": ["r²SCAN+rVV10 relaxation, perturbation theory with a field and Allen–Feldman sums in our DFT code (104 atoms): 743 s on 16 vCPUs (AMD EPYC)."]}